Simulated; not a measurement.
{"formula": "DyCrO3", "space_group": "Pnma", "property": "band gap", "method": {"name": "HSE06, without phonons or spin–orbit coupling", "program": "our DFT code", "known_error": "In our tests on 44 magnetic insulators of 3d metals, HSE06 missed the measured gap, mostly an edge of absorption, by 0.7 eV on average, and was usually too wide."}, "notes": ["Real 4f levels can lie within the gap, and absorb light below it.", "Excitations within a partly filled d shell can absorb light far below this gap.", "Coordinates of k are in the reciprocal axes of the conventional cell.", "The remaining notes are on the crystal's structure and ground state.", "Dy is calculated as trivalent, with its 4f electrons held in the core, so their moment and levels are left out. Its PAW file is pslibrary's, regenerated with an added f projector that was set by agreement with VASP.", "r²SCAN+U can choose the wrong magnetic order, or give one to a crystal that really has none."], "caution": "The crystal's structure or ground state is in some doubt; see the notes after the results.", "values": {"band_gap_eV": 4.42, "gap_type": "indirect", "valence_top_at": "zone-boundary point k = (0.5, 0, 0.5)", "conduction_bottom_at": "Γ", "least_direct_gap_eV": 4.5, "least_direct_gap_at": "zone-boundary point k = (0.5, 0, 0.5)", "sizes_of_the_largest_moments_within_atomic_spheres_μB": {"Cr": 2.41}}, "measured": ["The measured optical gap is 3.28 eV, from a Tauc plot for a direct gap, at an unstated temperature, by diffuse reflectance, on a powder, taken here to be of the form with space group Pnma (Shi et al., Physical Review B, 2022). The calculation holds the 4f electrons of Dy in the core, and so leaves out their levels, which may set a measured gap.", "A measured optical gap includes the effect of vibrations, which usually narrow it, by as much as 1 eV in the widest gaps. The exciton's binding lowers it too, and only some calculations include that. It can lie above a calculated one where the gap is indirect or forbidden, or where it is read from a Tauc plot, which depends on the kind of transition that is assumed.", "Measured: band gap 3.28 eV (powder, UV-Vis diffuse reflectance).", "Measured: ordered moment 2.76 μB (for Cr, 1.5 K).", "Measured: ordered moment 2.8 μB (orthorhombic perovskite, for Cr, neutron diffraction)."], "structure": {"cell": {"a": 5.53, "b": 7.538, "c": 5.234}, "sites": [["Dy", "4c", 0.068, 0.25, 0.4815], ["Cr", "4a", 0, 0, 0], ["O", "4c", 0.4645, 0.25, 0.6069], ["O", "8d", 0.1983, 0.5546, 0.6935]], "relaxed_in": "r²SCAN+U (U = 1 eV on Cr)", "starting_structure": "a measured one from the Crystallography Open Database"}, "ground_state": {"method": "r²SCAN+U", "program": "our DFT code", "energy_above_hull_meV_per_atom": 0, "band_gap_eV": 2.99, "magnetic_order_without_4f_moments": "antiferromagnetic"}, "notes_on_the_results": {"notes": ["The remaining notes are on the crystal's structure and ground state.", "Learned potentials relaxed some other structures of this formula and put them higher, and DFT didn't calculate them, so one may still be lower."]}, "run_times": {"this_property": ["Our DFT code, HSE06 single point with band energies (20 atoms, 32 k-points, bands at 2 k-points, spin-polarised): 2.6 min on 16 vCPUs (AMD EPYC)."]}}